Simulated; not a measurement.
{"formula": "Sr2Cu(BO3)2", "space_group": "C2/m", "property": "lattice thermal conductivity", "of": {"temperature_K": 600}, "method": {"name": "the phonons' Boltzmann equation with three-phonon, four-phonon and isotope scattering but none by spins, and wave-like tunnelling between branches, on forces from r²SCAN", "program": "The DFT code, phono3py 4.13 and FourPhonon 1.3, with our own scripts for the force constants", "known_error": "In our test of r²SCAN near 300 K on 7 crystals with such strongly damped phonons, it was typically a factor of 1.4 from the measured value, and mostly too low. None of those was a metal or a magnet, or held hydrogen."}, "notes": ["The crystal is taken as perfectly ordered, and any mixing of its elements on one kind of site, as in a solid solution, would usually lower the conductivity, and greatly if their masses differ widely.", "The conductivity is a mean over directions, for the perfect lattice as it is at 0 K, whether or not that survives to this temperature.", "The force constants were fitted to the forces in 64 randomly displaced supercells, with Born charges found by perturbation theory with PBEsol+U, on the crystal as relaxed in that, with a U of 7 eV on Cu.", "The strongest bonds set the cubic forces' share, which says little of a loosely held atom.", "The carriers' medians are weighted by the heat that each mode carries, and that of the free path needn't be the product of the other two. These medians follow whichever modes still carry the heat, so more scattering can raise them.", "The carriers' speed along a direction is only its part that way, and the figures that name no direction are of the mean.", "Branches are counted from the lowest at each wavevector.", "The phonons' mesh has 810 wavevectors, and a listed mode's share of the heat is that of all its equivalent wavevectors together. The modes nearest Γ also stand for the longer waves that the mesh misses, so their shares, and those of the lowest frequencies, depend on the mesh. The four-phonon rates are sampled at random, so the lifetime and share of a mode that is scattered mostly that way can be far off.", "Tunnelling between branches is in the conductivity, and is left out of the shares of the heat and of the medians.", "An element's sites are numbered in the order in which the structure lists them.", "The heat capacity and the diffusivity too are the vibrations' alone.", "Wavevectors q are in the reciprocal axes of the conventional cell.", "The remaining notes are on the crystal's structure and ground state.", "r²SCAN can choose the wrong magnetic order, or give one to a crystal that really has none."], "caution": "Some of these results are doubtful; see the notes after them.", "structure": {"cell": {"a": 9.948, "b": 4.978, "c": 5.874, "beta": 115.84}, "sites": [["Sr", "4i", 0.1987, 0, 0.6962], ["Cu", "2a", 0, 0, 0], ["B", "4i", 0.4762, 0, 0.235], ["O", "4i", 0.3283, 0, 0.1711], ["O", "8j", 0.0575, 0.2627, 0.2713]], "relaxed_in": "r²SCAN", "starting_structure": "a calculated one from the Alexandria database"}, "values": {"conductivity_W_per_m_K": 1.7, "conductivity_by_axis_W_per_m_K": {"a": 0.97, "b": 2.4, "c": 1.8}, "principal_conductivities_W_per_m_K": [0.96, 1.9, 2.4], "isotopically_pure_conductivity_W_per_m_K": 1.8, "conductivity_in_100_nm_grains_W_per_m_K": 1.6, "conductivity_by_axis_within_one_100_nm_grain_W_per_m_K": {"a": 0.92, "b": 2.3, "c": 1.6}, "frequency_below_which_heat_is_carried_in_100_nm_grains_cm-1": {"50%": 86, "90%": 364}, "percent_of_heat_by_the_lowest_three_branches_in_100_nm_grains": 58, "lattice_thermal_diffusivity_mm2_per_s": 0.58, "isochoric_heat_capacity_MJ_per_m3_K": 3.03, "heat_carriers": {"median_free_path_nm": 2.9, "median_speed_km_per_s": 2.7, "median_lifetime_ps": 1.1, "percent_of_heat_capacity_that_carries_half_the_heat": 2.1}, "heat_carriers_along_the_best_direction": {"median_speed_km_per_s": 2.4, "median_lifetime_ps": 0.63, "percent_of_heat_capacity_that_carries_half_the_heat": 2.5}, "heat_carriers_along_the_worst_direction": {"median_speed_km_per_s": 1.6, "median_lifetime_ps": 1.1, "percent_of_heat_capacity_that_carries_half_the_heat": 1.0}, "frequency_below_which_heat_is_carried_cm-1": {"50%": 80, "90%": 303}, "percent_of_heat_by_frequency_cm-1": {"0 to 100": 60, "100 to 200": 23, "200 to 300": 7, "300 to 400": 2, "400 to 500": 3, "500 to 600": 1, "600 to 700": 0, "over 700": 5}, "percent_of_heat_by_branch": {"1": 14, "2": 28, "3": 20, "4": 4, "5": 3, "6": 4, "7 to 33": 27}, "modes_that_carry_the_most_heat": [{"branch": 3, "at": "q = (0, 0, 1/9)", "equivalent_wavevectors": 2, "frequency_cm-1": 42, "speed_km_per_s": 5.9, "lifetime_ps": 9.6, "percent_of_heat": 3.6}, {"branch": 2, "at": "q = (1/5, 1/9, 0)", "equivalent_wavevectors": 4, "frequency_cm-1": 35, "speed_km_per_s": 3.8, "lifetime_ps": 8.1, "percent_of_heat": 2.3}, {"branch": 2, "at": "q = (0, 1/9, 1/9)", "equivalent_wavevectors": 4, "frequency_cm-1": 40, "speed_km_per_s": 4.0, "lifetime_ps": 7.3, "percent_of_heat": 2.3}, {"branch": 3, "at": "q = (1/5, 0, −1/9)", "equivalent_wavevectors": 2, "frequency_cm-1": 32, "speed_km_per_s": 4.7, "lifetime_ps": 9.0, "percent_of_heat": 2.2}, {"branch": 1, "at": "q = (0, 0, 1/9)", "equivalent_wavevectors": 2, "frequency_cm-1": 18, "speed_km_per_s": 2.5, "lifetime_ps": 28, "percent_of_heat": 1.9}, {"branch": 2, "at": "q = (0, 1/9, 0)", "equivalent_wavevectors": 2, "frequency_cm-1": 22, "speed_km_per_s": 3.0, "lifetime_ps": 15, "percent_of_heat": 1.6}, {"branch": 2, "at": "q = (1/5, 1/9, −1/9)", "equivalent_wavevectors": 4, "frequency_cm-1": 33, "speed_km_per_s": 3.4, "lifetime_ps": 6.9, "percent_of_heat": 1.6}, {"branch": 2, "at": "q = (0, 0, 1/9)", "equivalent_wavevectors": 2, "frequency_cm-1": 20, "speed_km_per_s": 3.0, "lifetime_ps": 13, "percent_of_heat": 1.2}], "heat_capacity_weighted_anharmonic_linewidth_percent_of_frequency": 7.0, "that_linewidth_without_four_phonon_scattering_percent": 4.3, "cubic_forces_at_classical_thermal_displacements_percent_of_harmonic": 20, "four_phonon_percent_of_heat_carrying_phonons_scattering": 29, "tunnelling_percent_of_conductivity": 27}, "ground_state": {"method": "r²SCAN", "program": "dft", "energy_above_hull_meV_per_atom": 7, "magnetic_order": "antiferromagnetic"}, "notes_on_the_results": {"notes": ["The direction of the lowest principal value lies 4° from a.", "The forces are those of the antiferromagnetic state that was calculated, at 0 K. Its spins then have less symmetry than the crystal, so the fit averages the force constants over their domains, and misses the harmonic forces by 0.6%. Heat that the spins carry is left out, and so is their scattering of phonons. That scattering would lower the lattice's part, above all where the spins are disordered. In our test at 300 K, MnF₂, MnO and MnTe, and NiO and Fe₂O₃ with a U, came out at 0.7 to 1.4 times their measured conductivities, but Cr₂O₃ at 3.4 times.", "The conductivity would be 41% higher without four-phonon scattering, and 1% lower in the relaxation-time approximation.", "Our own correction for the longest sound waves, which phono3py's mesh samples poorly, gives 7% of the conductivity.", "The grains' walls are taken to scatter every phonon. The conductivity in grains includes 0.47 W/(m K) of tunnelling, which was calculated again with the walls' scattering added to the modes' widths. The values by axis within one grain include tunnelling.", "Tunnelling isn't calculated again for the mean values without four-phonon scattering and with one isotope of each element, but is held at 0.47 W/(m K).", "By the fitted force constants, the lowest optical mode at Γ is 103 cm⁻¹, with 90% of its kinetic energy on O (87% on O2); and the lowest mode of the waves that double the cell, at the zone-boundary point q = (1, 0, 0), is 42 cm⁻¹, with 57% of its kinetic energy on Sr and 43% on O (36% on O2). A mode can be low because its atoms are heavy, so these shares needn't show which atom is held most loosely.", "At 600 K its phonons are strongly damped. Heat then also shifts their frequencies, which is left out, and can change the value by a third or more.", "A separate calculation of its harmonic spectrum, by frozen waves, found no imaginary mode at its own wavevectors.", "The remaining notes are on the crystal's structure and ground state.", "The crystal lies 7 meV per atom above another structure of this formula, a measured one (COD 1510650) in space group P2_1/c.", "Without a U, the gap in r²SCAN of a compound with moments on an open d shell can be several times too narrow."]}, "run_times": {"this_property": ["Drawing of randomly displaced supercells: 2 s on 4 vCPUs (AMD EPYC).", "r²SCAN single point, 68 runs (spin-polarised): from 10 s (66 atoms, 2×2×2 k-mesh) to 90 s (110 atoms, 2×2×2 k-mesh) on 16 vCPUs, summing to 46 min.", "PBEsol+U single point, 4 runs (22 atoms, spin-polarised): from 9 s (24 k-points, light settings) to 17 s (36 k-points) on 4 vCPUs (Intel Xeon), summing to 50 s.", "PBEsol+U single point (22 atoms, 160 k-points, spin-polarised): 16 s on 16 vCPUs (AMD EPYC).", "PBEsol+U search for the lowest filling of the orbitals, 2 runs (22 atoms, 12 k-points, spin-polarised, light settings): 11 to 25 s each on 4 vCPUs (Intel Xeon).", "PBEsol+U relaxation (22 atoms, 36 k-points, spin-polarised, 9 steps): 22 s on 16 vCPUs (Intel Xeon).", "PBEsol+U single point with band energies, 2 runs (22 atoms, 160 k-points, spin-polarised): 46 s (bands at 51 k-points) and 66 s (bands at 143 k-points) on 16 vCPUs (Intel Xeon).", "PBEsol+U DFPT permittivity and Born charges with their ground state (22 atoms, 64 k-points, further k-points of its own for the field's response, spin-polarised): 2.0 min on 16 vCPUs (AMD EPYC).", "phono3py and FourPhonon, phonon Boltzmann transport with three-phonon scattering and randomly sampled four-phonon processes, after a fit of force constants to given forces (11 atoms, 810 three-phonon q-points): 4.9 min on 16 vCPUs (AMD EPYC).", "Together these used 15 vCPU-hours."]}}